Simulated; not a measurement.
{"material": "amorphous SiO₂/largely crystalline HfO₂ with an oxide layer of 75% Ti and 25% Lu", "family": "dipole layers between amorphous silica and largely crystalline hafnia", "design": {"dopant": "Ti", "codopant": "Lu", "share": 25}, "added_cations_1e14_per_cm2": {"Lu": 1.81, "Ti": 5.44}, "method": "Learned potentials made this structure. NEP89 quenched the two films, and PET-MAD relaxed them, and then, with every mass set to 25 u, melted the middle of the stack at 5000 K, held it at 3200 K for 4.5 ps, cooled it to 1400 K in 9 ps and then to 100 K, and relaxed it. r²SCAN at 500 eV (PAW, Γ point, dipole correction) then relaxed it for up to 12 steps, towards 0.12 eV/Å. Atoms tagged 0 stayed where the potentials put them, and those tagged 2 moved as one body. The undoped stacks' and crystalline oxides' values were calculated beforehand in the DFT code, with the same PAW files. A threshold shift is the vacuum step of a blank, which is the same stack with a layer of HfO₂, less this stack's.", "check_against_measurements": "This method missed its check: for six elements, differences between mean shifts were 0.32 V off, where 0.25 was allowed and predicting no change gives 0.44. That supports a large change's direction, and not its size. The other quantities are unchecked. No measured shift was compared for Lu. Measured with Ti alone, in other stacks: about +0.25 V for 1 nm of its oxide (Maeng et al., Applied Physics Letters 96, 082905, 2010).", "limits": "There is no silicon channel, gate metal or fixed charge, and the layer was put at the interface by hand. The potentials have no explicit long-range electrostatics. PET-MAD's energies favour large dipoles more than r²SCAN's do, so it probably exaggerates differences between layers. The slab's free faces can set its gap. The melt's height is fixed by an assumed volume for each oxide, which the added thickness mostly repeats.", "note": "This is one small glass. Its step scatters from glass to glass by 0.6 to 1.2 V, depending on the layer, so only the mean of many is a prediction. A state's shares are as the DFT code divides it among the atoms, and another division would give other shares.", "zero_of_the_shifts": "The blank only adds HfO₂ to HfO₂, which should shift nothing, yet its vacuum step lies 0.26 ± 0.05 V from that of the stack with no layer, for an unknown cause. So the zero of these shifts is unsure by about that much, and those from the blank were mostly more negative than the measured ones. This layer's mean shift is negative from the blank and positive from the stack with no layer, so the calculation doesn't show which way it moves a threshold.", "threshold_shift_of_all_cells_V": {"mean": -0.099, "standard_error": 0.064, "cells": 126, "mean_from_the_stack_with_no_layer": 0.167}, "r2SCAN": {"vacuum_step_hafnia_less_silica_eV": -1.784, "slab_gap_eV": 3.446, "highest_filled_state_shares": {"O": 0.93, "Si": 0.02, "Hf": 0.01, "Ti": 0.01, "Lu": 0.03}, "lowest_empty_state_shares": {"O": 0.2, "Si": 0.01, "Hf": 0.0, "Ti": 0.78, "Lu": 0.01}, "threshold_shift_V": -0.122, "largest_force_left_eV_per_angstrom": 0.095, "dopants": {"Lu": {"effective_coordination_number": 5.37, "oxygen_bond_angstrom": 2.235, "share_of_its_oxygens_on_Si": 0.4, "share_of_its_oxygens_on_Hf": 0.5}, "Ti": {"effective_coordination_number": 4.02, "oxygen_bond_angstrom": 1.849, "share_of_its_oxygens_on_Si": 0.38, "share_of_its_oxygens_on_Hf": 0.43}}, "Si_O_Si_bridges": 42, "oxygens_on_one_Si": 12, "O_O_bonds": 0}, "structure_from_the_learned_potentials": {"cell_angstrom": [10.5, 10.5, 29.0], "elements": "O O O O O Si O Si O O O O Si O Si O Si O Si O O O O Si O Si Si Si O Si O O O Si O Si Si O Si Si O O Si O O Si O Si O O O O O O O Si Si O O O O Si O O O O O O Si O O Si O Hf O O O O Hf Hf O O Hf O O Hf O O Hf O Hf O O O O O Hf O Hf O O O O O O O Hf O O O Hf Hf Hf O O Hf O Hf Hf O O O Hf Hf Hf O O O O O O Hf Hf Hf O O Hf O O O O O O Hf O O O Ti O O O O Ti Lu O O Ti O O Ti O O O Lu Ti Ti O", "tags": "00010111010101100110000000010110111000000010110111001100010111111011110112222121121122112121222212112222122121122112121222111122211211121111121211111111111111111111111", "positions_angstrom": [[1.98, 3.914, 7.964], [7.871, 2.614, 8.082], [5.545, 5.747, 6.586], [5.932, 8.092, 10.709], [4.013, 0.08, 6.006], [3.682, 9.424, 13.988], [3.331, 5.698, 10.1], [1.933, 5.946, 10.875], [9.98, 6.447, 5.205], [5.185, 5.737, 14.02], [4.756, 4.007, 8.354], [8.589, 1.392, 10.415], [0.583, 4.335, 8.694], [8.182, 6.588, 10.407], [4.842, 2.076, 11.452], [0.914, 9.46, 8.944], [7.845, 2.907, 6.467], [1.936, 5.404, 12.439], [3.931, 10.421, 9.208], [8.814, 4.104, 5.946], [8.344, 1.584, 5.632], [6.611, 7.559, 8.264], [1.002, 4.284, 5.551], [5.262, 9.753, 6.622], [1.362, 9.98, 6.43], [8.335, 0.04, 6.154], [10.143, 5.045, 6.045], [6.667, 6.124, 13.575], [5.351, 8.254, 5.999], [6.164, 8.803, 12.145], [3.011, 8.0, 14.248], [2.798, 0.661, 8.258], [5.891, 5.626, 9.878], [7.708, 1.02, 11.753], [0.341, 2.169, 18.051], [9.176, 7.733, 5.843], [5.084, 4.227, 6.784], [10.095, 8.07, 7.14], [2.203, 3.553, 6.376], [0.196, 9.522, 7.495], [6.27, 3.27, 6.216], [4.989, 9.603, 8.209], [8.358, 5.19, 11.299], [9.394, 0.018, 7.409], [8.259, 3.978, 10.246], [4.591, 4.709, 9.798], [2.123, 1.965, 6.071], [1.575, 9.052, 10.358], [2.525, 0.099, 13.641], [4.788, 9.395, 12.772], [6.756, 10.362, 6.494], [8.835, 9.25, 5.225], [4.041, 1.964, 12.842], [6.422, 1.987, 11.784], [10.26, 2.956, 8.867], [2.582, 0.539, 6.659], [6.294, 7.138, 6.716], [3.151, 9.364, 10.158], [7.734, 7.048, 6.035], [2.054, 1.55, 15.979], [4.508, 3.551, 10.892], [9.298, 5.734, 15.328], [6.77, 7.711, 13.163], [1.478, 7.488, 10.774], [4.574, 0.996, 10.239], [10.331, 5.324, 7.647], [9.712, 4.881, 12.19], [0.831, 5.048, 10.095], [8.751, 2.685, 9.43], [8.544, 1.237, 13.13], [3.7, 4.014, 5.968], [6.698, 7.005, 9.793], [5.348, 2.342, 20.158], [1.881, 7.381, 22.268], [5.379, 0.698, 23.795], [0.131, 1.011, 21.969], [5.378, 3.505, 23.733], [3.489, 7.723, 18.051], [8.882, 2.131, 22.263], [3.483, 8.979, 19.628], [8.997, 5.249, 16.838], [1.879, 0.698, 23.79], [3.774, 3.578, 19.638], [5.752, 4.86, 19.463], [5.382, 8.758, 23.742], [5.382, 7.382, 22.272], [0.61, 4.907, 18.594], [8.998, 10.056, 19.354], [3.632, 10.047, 23.367], [1.86, 7.67, 20.073], [0.132, 10.049, 23.365], [3.915, 10.392, 18.147], [3.63, 1.012, 21.975], [8.881, 5.946, 23.793], [5.376, 5.944, 23.795], [7.135, 8.79, 21.79], [2.104, 1.025, 18.012], [0.13, 6.264, 21.973], [8.26, 0.701, 17.709], [10.475, 9.98, 14.367], [1.879, 5.945, 23.788], [3.63, 6.265, 21.973], [1.877, 3.505, 23.728], [7.13, 6.266, 21.98], [0.859, 9.944, 11.515], [3.624, 3.535, 21.778], [0.128, 4.794, 23.358], [6.598, 10.249, 18.509], [0.13, 8.785, 21.787], [3.424, 5.448, 19.066], [0.001, 3.286, 19.66], [3.627, 4.795, 23.359], [5.379, 2.131, 22.266], [8.802, 2.169, 20.076], [6.816, 0.593, 16.041], [7.132, 10.048, 23.371], [5.522, 5.108, 16.781], [1.879, 2.13, 22.259], [7.315, 8.74, 19.634], [1.884, 8.756, 23.737], [8.879, 3.507, 23.732], [0.126, 3.536, 21.774], [9.116, 6.174, 18.565], [5.255, 6.486, 18.211], [0.24, 9.053, 19.532], [9.062, 7.63, 20.162], [7.129, 3.539, 21.78], [7.131, 1.016, 21.982], [8.882, 8.757, 23.745], [7.028, 2.651, 17.786], [5.632, 8.248, 16.919], [7.129, 4.796, 23.364], [7.073, 3.405, 19.681], [1.944, 6.412, 18.139], [8.774, 4.645, 19.727], [8.885, 0.699, 23.792], [10.361, 8.94, 16.052], [1.876, 10.282, 19.81], [4.348, 10.166, 15.281], [5.343, 7.953, 20.013], [1.917, 2.583, 20.173], [3.639, 8.789, 21.785], [10.152, 7.1, 15.308], [8.882, 7.384, 22.273], [8.699, 9.445, 16.797], [7.874, 5.934, 14.638], [7.226, 9.978, 11.802], [0.592, 4.065, 13.116], [4.602, 2.584, 15.608], [0.129, 7.533, 18.044], [0.637, 2.273, 12.869], [2.228, 5.611, 16.354], [7.93, 1.562, 14.875], [1.276, 3.594, 16.429], [7.113, 5.188, 12.32], [7.203, 3.224, 14.965], [3.265, 2.014, 14.555], [7.277, 7.038, 18.488], [0.895, 9.868, 17.544], [0.785, 0.376, 13.07], [9.195, 1.609, 16.069], [3.084, 2.869, 17.933], [2.316, 3.668, 14.418], [3.172, 5.906, 14.367], [6.036, 3.442, 16.318], [5.362, 9.938, 16.848], [10.323, 4.5, 14.793]]}, "structure_after_r2SCAN": {"cell_angstrom": [10.5, 10.5, 29.0], "elements": "O O O O O Si O Si O O O O Si O Si O Si O Si O O O O Si O Si Si Si O Si O O O Si O Si Si O Si Si O O Si O O Si O Si O O O O O O O Si Si O O O O Si O O O O O O Si O O Si O Hf O O O O Hf Hf O O Hf O O Hf O O Hf O Hf O O O O O Hf O Hf O O O O O O O Hf O O O Hf Hf Hf O O Hf O Hf Hf O O O Hf Hf Hf O O O O O O Hf Hf Hf O O Hf O O O O O O Hf O O O Ti O O O O Ti Lu O O Ti O O Ti O O O Lu Ti Ti O", "tags": "00010111010101100110000000010110111000000010110111001100010111111011110112222121121122112121222212112222122121122112121222111122211211121111121211111111111111111111111", "positions_angstrom": [[1.98, 3.914, 7.964], [7.871, 2.614, 8.082], [5.545, 5.747, 6.586], [5.995, 8.086, 10.708], [4.013, 0.08, 6.006], [3.778, 9.576, 13.903], [3.388, 5.783, 10.015], [1.991, 6.017, 10.788], [9.98, 6.447, 5.205], [5.32, 5.874, 13.98], [4.756, 4.007, 8.354], [8.658, 1.357, 10.317], [0.583, 4.335, 8.694], [8.256, 6.603, 10.329], [4.943, 2.128, 11.359], [0.914, 9.46, 8.944], [7.845, 2.907, 6.467], [2.05, 5.522, 12.357], [3.955, 10.45, 9.196], [8.814, 4.104, 5.946], [8.344, 1.584, 5.632], [6.611, 7.559, 8.264], [1.002, 4.284, 5.551], [5.262, 9.753, 6.622], [1.362, 9.98, 6.43], [8.335, 0.04, 6.154], [10.143, 5.045, 6.045], [6.805, 6.25, 13.535], [5.351, 8.254, 5.999], [6.25, 8.866, 12.098], [3.092, 8.165, 14.212], [2.798, 0.661, 8.258], [5.959, 5.618, 9.867], [7.797, 1.054, 11.665], [0.605, 2.413, 17.919], [9.176, 7.733, 5.843], [5.084, 4.227, 6.784], [10.095, 8.07, 7.14], [2.203, 3.553, 6.376], [0.196, 9.522, 7.495], [6.27, 3.27, 6.216], [4.989, 9.603, 8.209], [8.435, 5.24, 11.26], [9.394, 0.018, 7.409], [8.312, 3.969, 10.28], [4.628, 4.754, 9.77], [2.123, 1.965, 6.071], [1.598, 9.108, 10.346], [2.615, 0.226, 13.543], [4.873, 9.481, 12.689], [6.756, 10.362, 6.494], [8.835, 9.25, 5.225], [4.179, 1.992, 12.761], [6.526, 2.045, 11.67], [10.26, 2.956, 8.867], [2.582, 0.539, 6.659], [6.294, 7.138, 6.716], [3.173, 9.435, 10.185], [7.734, 7.048, 6.035], [2.241, 1.732, 15.861], [4.53, 3.609, 10.874], [9.473, 5.896, 15.222], [6.898, 7.835, 13.149], [1.497, 7.539, 10.723], [4.652, 1.053, 10.158], [10.331, 5.324, 7.647], [9.808, 5.0, 12.138], [0.892, 5.06, 10.078], [8.762, 2.695, 9.412], [8.691, 1.325, 12.988], [3.7, 4.014, 5.968], [6.749, 7.006, 9.777], [5.634, 2.595, 20.005], [2.167, 7.666, 22.106], [5.664, 0.983, 23.633], [0.416, 1.296, 21.807], [5.664, 3.79, 23.571], [3.754, 7.948, 17.885], [9.168, 2.416, 22.101], [3.757, 9.204, 19.457], [9.221, 5.416, 16.744], [2.164, 0.983, 23.628], [4.053, 3.815, 19.476], [6.042, 5.11, 19.307], [5.668, 9.043, 23.579], [5.668, 7.667, 22.11], [0.871, 5.159, 18.474], [9.256, 10.316, 19.204], [3.918, 10.332, 23.205], [2.126, 7.92, 19.908], [0.418, 10.334, 23.203], [4.167, 10.605, 17.98], [3.916, 1.298, 21.813], [9.167, 6.231, 23.631], [5.662, 6.23, 23.633], [7.421, 9.075, 21.628], [2.363, 1.239, 17.872], [0.416, 6.55, 21.811], [8.493, 0.922, 17.558], [10.576, 10.178, 14.294], [2.165, 6.23, 23.626], [3.916, 6.55, 21.811], [2.163, 3.79, 23.566], [7.416, 6.551, 21.818], [0.876, 10.01, 11.483], [3.91, 3.82, 21.616], [0.414, 5.079, 23.195], [6.832, 10.447, 18.334], [0.416, 9.07, 21.625], [3.704, 5.684, 18.924], [0.271, 3.541, 19.516], [3.913, 5.08, 23.197], [5.665, 2.416, 22.104], [9.073, 2.429, 19.923], [7.026, 0.778, 15.86], [7.418, 10.333, 23.209], [5.748, 5.286, 16.65], [2.165, 2.415, 22.097], [7.579, 8.977, 19.463], [2.17, 9.041, 23.574], [9.165, 3.792, 23.57], [0.412, 3.821, 21.612], [9.385, 6.415, 18.422], [5.53, 6.7, 18.033], [0.505, 9.309, 19.367], [9.346, 7.891, 19.995], [7.415, 3.824, 21.618], [7.417, 1.301, 21.819], [9.168, 9.042, 23.583], [7.264, 2.837, 17.637], [5.888, 8.448, 16.708], [7.415, 5.081, 23.202], [7.349, 3.651, 19.513], [2.216, 6.638, 17.997], [9.041, 4.897, 19.584], [9.171, 0.984, 23.63], [10.571, 9.096, 15.946], [2.149, 10.523, 19.658], [4.483, 10.352, 15.156], [5.616, 8.201, 19.857], [2.195, 2.849, 20.023], [3.925, 9.074, 21.623], [10.312, 7.269, 15.169], [9.168, 7.669, 22.111], [8.927, 9.639, 16.68], [8.031, 6.064, 14.574], [7.309, 10.026, 11.734], [0.72, 4.201, 13.013], [4.808, 2.738, 15.465], [0.402, 7.764, 17.869], [0.778, 2.421, 12.764], [2.447, 5.788, 16.236], [8.134, 1.746, 14.729], [1.463, 3.796, 16.304], [7.204, 5.289, 12.29], [7.404, 3.407, 14.83], [3.434, 2.178, 14.447], [7.546, 7.28, 18.32], [1.113, 10.105, 17.41], [0.884, 0.522, 12.979], [9.405, 1.828, 15.934], [3.363, 3.078, 17.788], [2.492, 3.83, 14.301], [3.3, 6.054, 14.248], [6.234, 3.609, 16.18], [5.592, 10.132, 16.668], [10.502, 4.67, 14.697]]}, "run_times": ["melt and quench of 2 cells with the learned potential PET-MAD, 64 runs (167 atoms): 2,076 to 5,847 s each on 4 vCPUs (AMD EPYC, Intel Xeon).", "r²SCAN relaxation, 128 runs (167 atoms): 122 to 1,165 s each on 16 vCPUs (AMD EPYC, Intel Xeon).", "HSE06 single point, 4 runs (167 atoms): 754 to 1,381 s each on 16 vCPUs (Intel Xeon)."]}